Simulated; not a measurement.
{"formula": "HfFeAl", "space_group": "Imma", "property": "magnetocrystalline anisotropy and orbital moments", "method": {"name": "r²SCAN with spin–orbit coupling, in the projected form, by second variation, summed by tetrahedra, without the spins' canting", "program": "dft", "known_error": "On 20 ferromagnetic metals in our tests, given their measured structures and orders, it had the measured easy direction for 16 and the anisotropy constant within a factor of two for 10, but another order can reverse its sign. r²SCAN has no unique form for spins that can tilt. On 60 random magnets with small cells, in the DFT code but with smearing, older PAW data and coarser k-meshes, the spin–orbit part in its multicollinear form, which we trust less, differed from the projected form's by a median of 21%, and had the other sign for 6."}, "notes": ["The anisotropy field is 2K/M, the magnetic hardness is √(K/μ₀M²), and the bound on the energy product is for a coercivity as large as that field.", "With so heavy an element, second variation can be a third off a self-consistent result.", "The anisotropy is for 0 K, and includes the dipolar energy. We haven't tested the orbital moments against measurements.", "The remaining notes are on the crystal's structure and ground state.", "r²SCAN puts the magnetic metals Cr, Fe and Co too low in energy beside many of their compounds, so one that has been made can seem unstable, most of all where that element is among its competing phases.", "r²SCAN can give a metal moments that are too large, or that the real one lacks, and can choose the wrong order."], "values": {"anisotropy_constant_MJ_per_m3": 0.47, "anisotropy_energy_meV_per_magnetic_atom": 0.14, "easy_axis": "b", "hard_axis": "c", "direction_is_clear_of_the_k_point_error": true, "anisotropy_field_T": 3.3, "magnetic_hardness_parameter": 2.18, "bound_on_the_energy_product_kJ_per_m3": 25, "spin_magnetisation_T": 0.35, "orbital_moments_μB": {"spins along b": {"Hf": -0.055, "Fe": 0.072, "Al": -0.008}, "spins along a": {"Hf": -0.051, "Fe": 0.103, "Al": -0.004}}}, "structure": {"cell": {"a": 5.082, "b": 5.172, "c": 7.144}, "sites": [["Hf", "4e", 0, 0.25, 0.6196], ["Fe", "4c", 0.25, 0.25, 0.25], ["Al", "4a", 0, 0, 0]], "relaxed_in": "r²SCAN", "starting_structure": "a calculated one from the Alexandria database"}, "ground_state": {"method": "r²SCAN", "program": "dft", "energy_above_hull_meV_per_atom": 9, "magnetic_order": "ferromagnetic"}, "notes_on_the_results": {"notes": ["Spin–orbit coupling is added to the collinear state by second variation. In r²SCAN the spin moments within atomic spheres are Hf −0.42, Fe 2.31, Al −0.04 μB. The magnetic atoms are taken to be those of Fe.", "The easiest direction is b. Spins along a cost 0.137 meV per magnetic atom more, and along c, the hardest, 0.580. The barrier between the first two is K = 0.47 MJ/m³, to within about 0.05 from the k-points and how they are summed.", "In meV per magnetic atom, the energy along a less that along b is made of +0.196 from spin–orbit coupling in second variation with smearing, −0.010 from removing the smearing and −0.048 from the dipolar fields between the atoms (without a sample's shape). Half the change in each element's spin–orbit energy is Hf +0.130, Fe +0.101, Al −0.007. That splits what two elements cause together equally between them, and would add up to the first part if second order were exact.", "Orbital moments are means over a site's atoms, projected on orthogonalised (Löwdin) atomic orbitals, in second variation, and positive where parallel to the atom's spin.", "The dipolar part is summed over the spin density of the run without spin–orbit coupling. It leaves out each atom's field on itself, taking an atom to be all the points that lie nearest to it. With touching spheres as the atoms, it would be −0.047 meV per magnetic atom, in place of −0.048.", "In its projected form, r²SCAN sees the spin density only along the direction that is being tested, so a tilt of the spins away from that direction has no exchange field. Symmetry lets the spins cant when they lie along some of these directions. The projected form leaves out the energy of that canting, which can exceed the whole anisotropy, and reverse its sign.", "The finest k-mesh has 11,664 points. The directions' energies are summed on it by tetrahedra, which have no smearing but converge more slowly with the k-mesh. The density, the spin and orbital moments and the elements' shares have a Gaussian smearing of 0.1 eV. The PAW data and the cutoff, of 561 eV, are the defaults of the DFT code."]}, "run_times": {"this_property": ["r²SCAN single point (6 atoms, 432 k-points, spin-polarised): 22 s on 4 vCPUs (Intel Xeon).", "NumPy and SciPy, dipolar sum over the spin density: 3 s on 4 vCPUs (Intel Xeon).", "r²SCAN single point with force-theorem magnetic anisotropy, continued from the converged state, 2 runs (6 atoms, 432 k-points, spin-polarised): 3.5 min (3,456-point k-mesh for the non-self-consistent bands) and 7.4 min (11,664-point k-mesh for the non-self-consistent bands) on 4 vCPUs (Intel Xeon).", "Together these used 45 vCPU-minutes."]}}